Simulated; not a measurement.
{"formula": "AgAl6", "space_group": "R-3", "property": "optical response and colour of a metal", "method": {"name": "r²SCAN", "program": "dft", "known_error": "In our tests on 21 metals, its reflectance near 633 nm missed the measured one by 4 percentage points in the median, but by 19 to 28 in copper, TiN and AuAl₂, and in an earlier test by 38 in VN."}, "notes": ["The spectrum is that of independent particles, without local fields or spin–orbit coupling. The free electrons' damping isn't calculated, but taken as 0.1 eV. The transitions between bands are smeared by 0.1 eV, and their lifetimes, which would smooth peaks and dips, are left out.", "A reflectance is a flat surface's at normal incidence, and the colour is that of its mirror reflection in daylight. They and ε are means over polarisations. The film is free-standing and has that mean ε, and the sunlight is AM1.5G. The sphere is far smaller than the wavelength, and a value for a range is a mean over photon energy. The dip is the lowest clear local minimum from 390 to 750 nm, and its place is only rough.", "The lowest plasmon is taken as the first energy at which ε₁ rises through zero with an ε₂ under 2, or under 5 if that zero is sharp. The strongest peak of energy loss can lie far higher. Over 8 eV ε₁ often grazes zero, so the plasmon can be many eV wide, and another zero could have counted. Its energy hasn't been tested against measurement."], "caution": "The crystal's structure or ground state is in some doubt; see the notes after the results.", "values": {"unscreened_plasma_energy_of_free_electrons_eV": 8.91, "least_unscreened_plasma_energy_over_polarisations_eV": 8.85, "polarisation_of_plasmon_and_onset": "none, as they are those of the mean ε", "lowest_plasmon_eV": 15.6, "interband_onset_eV": null, "reflectance_percent": {"450 nm": 85, "550 nm": 83, "633 nm": 81, "650 nm": 80}, "permittivity_at_633_nm": {"ε1": -33, "ε2": 33}, "dip_in_reflectance": {"wavelength_nm": 650, "reflectance_percent": 80}, "interband_ε2": {"0.5 eV": 207, "0.75 eV": 138, "1 eV": 65, "1.25 eV": 40, "1.5 eV": 31, "2 eV": 31, "3 eV": 10, "5 eV": 2.0}, "plasmonic_quality_−ε1/ε2_at_633_nm": 1.0, "colour_CIELAB": {"L*": 93, "a*": -1, "b*": -1, "C*": 1}, "sunlight_absorbed_by_an_opaque_piece_percent": 14, "daylight_through_a_10_nm_film_percent": 9, "width_of_hyperbolic_range_eV": 0.0, "absorption_of_a_small_sphere_in_water_um2_per_um3": {"400 to 700 nm": 4.7, "700 to 1350 nm": 1.2}, "mean_interband_ε2_from_800_to_2500_nm": 86}, "structure": {"cell": {"a": 7.516, "c": 6.97}, "sites": [["Ag", "3a", 0, 0, 0], ["Al", "18f", 0.0485, 0.2377, 0.6643]], "relaxed_in": "r²SCAN", "starting_structure": "a calculated one from the Alexandria database"}, "ground_state": {"method": "r²SCAN", "program": "dft", "energy_above_hull_meV_per_atom": 45, "magnetic_order": "none"}, "notes_on_the_results": {"notes": ["The free electrons' plasma energy is 8.91 eV (8.9 across c and 9.0 along c). With the transitions between bands, the lowest plasmon lies at 15.60 eV, where the mean ε₁ rises through zero and ε₂, with the free electrons' part, is 0.24.", "The mean ε₂ of the transitions between bands is already over 1 at 0.3 eV, the lowest energy that is looked at, so no onset is given. A clear window, in which it stays under 1 just above the plasmon, is looked for only where the plasmon lies under 5 eV.", "The absorption of a small sphere of it in water has no strong, clear peak between 0.5 and 5 eV, but rises to 49 μm² per μm³ by 5 eV. The sphere's plasmon needs ε₁ near −3.5 and a small ε₂.", "The remaining notes are on the crystal's structure and ground state.", "Another structure of this formula, one from Alexandria in space group R-3m, lies 33 meV per atom below the crystal."]}, "run_times": {"this_property": ["r²SCAN single point with independent-particle optics (7 atoms, 540 k-points, 56 bands, k·p interpolation between the k-points): 88 s on 4 vCPUs (Intel Xeon)."]}}